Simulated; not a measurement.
{"material": "amorphous In₆₅Sn₂₅Ge₁₀ oxide", "family": "amorphous oxide semiconductors", "design": {"base": "In", "second": "Sn", "second_percent": 25, "third": "Ge", "third_percent": 10, "fourth": null, "fourth_percent": 0}, "nominal_atomic_percent": {"Ge": 3.74, "In": 24.3, "O": 62.62, "Sn": 9.35}, "method": "One cell of this glass, which learned potentials quenched from the melt and DFT then relaxed. One cell's values scatter about the glass's. Springs kept the hot anions from pairing. So fast a quench leaves more disorder than a real glass has, and the composition may really crystallise or unmix. VASP then calculated the cells in r²SCAN+rVV10 at one k-point, without spin. A cell counts as relaxed if no force is over 0.15 eV/Å. A learned potential proposes how the ions follow a strain or a field, and directions in which it slides are pinned. That can leave one cell's modulus a fifth too high. The moduli are Voigt's averages, an upper bound. Neighbours are counted within 1.32 times the cation's usual distance to its three nearest anions, and their means are over the cations. The mean bond length averages each kind of bond's median. The formation energy is from the elements' crystals and molecules, whose runs had their own cutoff and k-meshes, with no correction. The electrons' responses are plain r²SCAN's. The spectrum is of independent electrons on a finer mesh, with the empty bands raised by HSE06's shift. Tauc's line is fitted where α is 30,000 to 200,000 per cm, and no gap is given where it ends well below the cells' lowest transitions. The index is at 633 nm, from ε∞ in a finite field, with that spectrum's dispersion.", "check_against_measurements": {"summary": "Against measurements on dense films and bulk glasses of oxides and oxynitrides, this method's mean error, and its root-mean-square error in a change, were: density 1% low and 5% (45 cases); Young's modulus 18% low and 21% (29 cases); index 1% high and 3% (34 cases); dielectric constant κ 3% low and 37% (76 cases); Tauc gap 13% low and 23% (31 cases, and 1 with no value). Over amorphous materials of all sorts, they were 1% high and 2% for 50 bond lengths, and 1% high and 13% for 53 coordination numbers. No formation energy or thermal conductivity was compared.", "properties": {"density": {"bar": "met", "least_change_taken_as_resolved": "12%"}, "Young's modulus": {"bar": "missed, with an error in a change of 21% (23% among films), against a bar of 11% and 64% for predicting no change", "least_change_taken_as_resolved": "26%"}, "refractive index": {"bar": "missed, with an error in a change of 4.1% among films, against a bar of 3.5% and 19% for predicting no change", "least_change_taken_as_resolved": "7%"}, "dielectric constant κ": {"bar": "missed, with an error in a change of 37% (45% among films), against a bar of 15% and 90% for predicting no change", "least_change_taken_as_resolved": "57%"}, "mean bond length": {"bar": "missed, with an error in a change of 2.7% among films, against a bar of 2% and 22% for predicting no change", "least_change_taken_as_resolved": "4%"}, "mean coordination number": {"bar": "missed, with an error in a change of 13% (15% among films), against a bar of 10% and 69% for predicting no change", "least_change_taken_as_resolved": "17%"}}}, "atoms_in_the_cell": {"Ge": 4, "In": 24, "O": 62, "Sn": 9}, "density_g_per_cm3": 6.744, "youngs_modulus_gpa": 110.307, "mean_coordination": 5.811, "mean_bond_length_angstrom": 2.107, "formation_energy_ev_per_atom": -1.794, "bulk_modulus_gpa": 111.668, "shear_modulus_gpa": 41.302, "failures": [], "structure_from_the_learned_potential": {"cubic_cell_side_angstrom": 10.791, "positions_angstrom": {"Ge": [[5.738, 6.731, 4.865], [7.228, 0.884, 5.813], [9.794, 4.502, 2.667], [8.662, 6.705, 6.432]], "In": [[6.24, 9.022, 0.009], [9.178, 8.107, 9.617], [9.541, 7.563, 3.089], [1.852, 4.743, 1.132], [9.543, 3.038, 10.633], [3.884, 0.395, 1.117], [4.381, 9.656, 5.11], [2.485, 2.821, 9.212], [5.732, 7.993, 7.825], [7.199, 5.157, 8.904], [10.19, 2.719, 6.691], [1.686, 8.18, 10.234], [0.753, 5.658, 5.128], [4.281, 6.052, 10.232], [9.635, 10.466, 1.011], [7.459, 0.904, 9.074], [5.045, 3.164, 6.986], [0.154, 0.405, 8.866], [2.488, 1.785, 6.188], [3.968, 7.8, 2.185], [5.511, 2.999, 10.552], [1.3, 2.179, 3.089], [6.875, 6.04, 1.832], [7.085, 2.102, 2.107]], "O": [[1.142, 1.913, 7.835], [4.469, 8.591, 9.541], [8.116, 9.896, 10.258], [2.708, 6.598, 0.813], [4.753, 6.056, 3.331], [8.088, 5.03, 6.736], [7.077, 7.477, 6.263], [2.815, 3.653, 2.666], [5.048, 5.98, 8.289], [8.053, 0.308, 2.293], [6.243, 3.631, 3.353], [7.231, 7.382, 9.296], [7.32, 10.758, 7.249], [9.159, 4.717, 9.43], [10.547, 1.241, 0.034], [2.844, 0.882, 10.139], [10.708, 8.823, 1.886], [2.628, 0.616, 2.778], [6.191, 0.17, 4.553], [8.968, 5.908, 1.919], [7.263, 6.136, 4.024], [9.749, 6.81, 5.091], [8.637, 3.422, 1.804], [2.07, 9.558, 8.379], [6.855, 2.594, 6.007], [5.346, 9.795, 1.823], [4.865, 9.738, 7.119], [10.73, 9.48, 9.981], [2.237, 6.37, 8.831], [2.581, 10.538, 5.683], [0.788, 2.29, 5.111], [2.773, 5.124, 5.18], [9.311, 1.835, 8.391], [0.0, 0.429, 3.047], [8.888, 1.311, 5.275], [5.412, 7.216, 0.85], [2.612, 9.282, 1.048], [3.195, 4.003, 7.561], [10.779, 6.868, 10.289], [9.355, 4.04, 4.377], [3.016, 8.684, 3.734], [6.299, 4.939, 0.088], [1.656, 7.176, 6.382], [0.229, 4.652, 6.976], [6.271, 3.233, 8.627], [9.705, 7.116, 7.798], [7.73, 8.212, 1.843], [8.593, 9.21, 4.29], [5.526, 4.937, 5.59], [5.695, 8.365, 4.055], [5.105, 2.008, 1.495], [4.111, 2.528, 5.133], [0.551, 9.052, 4.556], [0.882, 4.021, 10.038], [3.903, 1.519, 7.785], [10.587, 10.274, 6.773], [0.277, 3.491, 1.816], [7.547, 2.126, 10.733], [4.45, 7.325, 6.038], [3.608, 4.013, 10.564], [0.396, 5.715, 3.081], [5.546, 0.233, 9.887]], "Sn": [[1.525, 9.692, 2.814], [0.178, 5.531, 8.811], [3.241, 5.955, 7.034], [6.98, 9.61, 3.105], [4.203, 4.17, 3.982], [1.413, 9.11, 6.475], [9.987, 10.531, 4.797], [3.927, 10.508, 8.739], [7.413, 4.247, 4.905]]}}, "structure_relaxed_by_dft": {"cubic_cell_side_angstrom": 10.793, "positions_angstrom": {"Ge": [[5.741, 6.729, 4.862], [7.225, 0.879, 5.813], [9.801, 4.506, 2.666], [8.673, 6.713, 6.436]], "In": [[6.246, 9.016, 0.009], [9.179, 8.101, 9.64], [9.554, 7.57, 3.093], [1.854, 4.749, 1.132], [9.537, 3.038, 10.637], [3.888, 0.397, 1.121], [4.374, 9.653, 5.107], [2.483, 2.825, 9.217], [5.737, 8.002, 7.819], [7.201, 5.157, 8.899], [10.183, 2.734, 6.695], [1.684, 8.188, 10.246], [0.758, 5.646, 5.133], [4.279, 6.064, 10.227], [9.635, 10.467, 1.013], [7.456, 0.912, 9.074], [5.045, 3.164, 6.99], [0.144, 0.41, 8.868], [2.478, 1.778, 6.188], [3.976, 7.796, 2.184], [5.507, 3.004, 10.554], [1.295, 2.179, 3.092], [6.891, 6.026, 1.82], [7.086, 2.1, 2.11]], "O": [[1.135, 1.918, 7.837], [4.468, 8.584, 9.542], [8.118, 9.901, 10.252], [2.706, 6.607, 0.818], [4.746, 6.054, 3.336], [8.098, 5.03, 6.738], [7.078, 7.475, 6.257], [2.805, 3.658, 2.67], [5.059, 5.985, 8.285], [8.054, 0.308, 2.296], [6.24, 3.626, 3.358], [7.236, 7.379, 9.289], [7.308, 10.748, 7.253], [9.162, 4.716, 9.426], [10.548, 1.243, 0.035], [2.845, 0.89, 10.144], [10.721, 8.819, 1.878], [2.631, 0.62, 2.786], [6.188, 0.171, 4.546], [8.985, 5.922, 1.912], [7.273, 6.132, 4.013], [9.763, 6.816, 5.092], [8.622, 3.439, 1.809], [2.073, 9.56, 8.381], [6.86, 2.594, 6.014], [5.35, 9.796, 1.822], [4.859, 9.742, 7.115], [10.732, 9.479, 9.976], [2.243, 6.381, 8.84], [2.571, 10.533, 5.689], [0.775, 2.293, 5.112], [2.779, 5.111, 5.192], [9.303, 1.835, 8.388], [10.79, 0.432, 3.044], [8.886, 1.311, 5.274], [5.42, 7.209, 0.851], [2.615, 9.294, 1.046], [3.206, 4.013, 7.583], [10.78, 6.867, 10.306], [9.361, 4.038, 4.38], [3.018, 8.689, 3.729], [6.31, 4.934, 0.08], [1.656, 7.172, 6.387], [0.228, 4.66, 6.984], [6.279, 3.222, 8.63], [9.713, 7.138, 7.806], [7.742, 8.222, 1.828], [8.597, 9.216, 4.286], [5.533, 4.94, 5.598], [5.698, 8.364, 4.049], [5.102, 2.016, 1.5], [4.105, 2.525, 5.137], [0.553, 9.049, 4.554], [0.884, 4.024, 10.043], [3.903, 1.518, 7.781], [10.575, 10.266, 6.781], [0.276, 3.488, 1.808], [7.548, 2.119, 10.744], [4.448, 7.331, 6.036], [3.609, 4.027, 10.57], [0.41, 5.713, 3.087], [5.547, 0.225, 9.886]], "Sn": [[1.528, 9.699, 2.813], [0.184, 5.532, 8.823], [3.244, 5.959, 7.039], [6.982, 9.609, 3.101], [4.203, 4.165, 3.982], [1.402, 9.107, 6.482], [9.992, 10.535, 4.798], [3.924, 10.512, 8.74], [7.417, 4.245, 4.904]]}}, "run_times": ["melt and quench on the learned potential PET-MAD-S 1.6 (with VASP's single points, to correct its pressure), 6 runs (99 atoms): 2,175 to 3,750 s each on 16 vCPUs (AMD EPYC, Intel Xeon).", "r²SCAN+rVV10 relaxation in VASP, 6 runs (99 atoms): 919 to 7,560 s each on 16 vCPUs (AMD EPYC).", "r²SCAN response to a field in VASP, 4 runs (99 atoms): 1,264 to 3,083 s each on 16 vCPUs (AMD EPYC, Intel Xeon).", "r²SCAN+rVV10 force constants in VASP, 4 runs (99 atoms): 1,173 to 1,636 s each on 16 vCPUs (AMD EPYC, Intel Xeon).", "r²SCAN+rVV10 elastic constants in VASP, 6 runs (99 atoms): 1,299 to 3,256 s each on 16 vCPUs (AMD EPYC, Intel Xeon).", "HSE06 levels in VASP, 4 runs (99 atoms): 237 to 409 s each on 16 vCPUs (AMD EPYC).", "r²SCAN optical spectrum in VASP, 4 runs (99 atoms): 924 to 2,127 s each on 16 vCPUs (AMD EPYC, Intel Xeon)."]}